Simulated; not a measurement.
{"formula": "YPdIn4", "space_group": "Cmcm", "property": "electric field gradients and quadrupole couplings", "method": {"name": "r²SCAN", "program": "our DFT code", "known_error": "In our tests on 74 crystals, 83 quadrupole couplings of various elements lay typically 10% from the measured ones, and within 25% four times in five, though small ones can be far off."}, "notes": ["The gradients are for atoms at rest. Vzz is the tensor's principal value of largest size. A coupling is the size of eQVzz/h, for the isotope's tabulated quadrupole moment Q (Stone, IAEA, INDC(NDS)-0833, 2021). A site's number counts its element's sites in the structure's order.", "Spin–orbit coupling is left out, which can move the gradients at and beside In. In our tests it moved some heavy elements' by next to nothing, and Bi's in Bi₂Se₃ by over half.", "The gradient at Pd is what is left of large parts that cancel. In our repeats of gradients over 0.3 × 10²¹ V/m² that passed our other checks, our DFT code's and VASP's sizes differed by over a quarter at 3 of 36 sites of Pd and 12 of 55 of Pt."], "caution": "Some of these results are doubtful; see the notes after them.", "values": {"sites": {"Y": {"Vzz_1e21_V_per_m2": 5.56, "asymmetry": 0.46}, "Pd": {"Vzz_1e21_V_per_m2": 2.4, "asymmetry": 0.29, "isotope": "105Pd", "quadrupole_coupling_size_MHz": 38.3, "highest_NQR_line_MHz": 11.3}, "In1": {"Vzz_1e21_V_per_m2": 7.78, "asymmetry": 0.94, "Vzz_axis": "at 72° to its shortest bond (to In)", "isotope": "115In", "quadrupole_coupling_size_MHz": 145, "highest_NQR_line_MHz": 22.4}, "In2": {"Vzz_1e21_V_per_m2": -16.1, "asymmetry": 0.14, "Vzz_axis": "along b (towards a neighbouring Pd)", "isotope": "115In", "quadrupole_coupling_size_MHz": 300, "highest_NQR_line_MHz": 49.9}, "In3": {"Vzz_1e21_V_per_m2": 7.76, "asymmetry": 0.82, "Vzz_axis": "at 48° to its shortest bond (to Pd)", "isotope": "115In", "quadrupole_coupling_size_MHz": 145, "highest_NQR_line_MHz": 22.8}}}, "structure": {"cell": {"a": 4.448, "b": 16.516, "c": 7.5}, "sites": [["Y", "4c", 0, 0.3746, 0.25], ["Pd", "4c", 0, 0.727, 0.25], ["In", "4a", 0, 0, 0], ["In", "4c", 0, 0.5644, 0.25], ["In", "8f", 0, 0.1819, 0.0487]], "relaxed_in": "r²SCAN", "starting_structure": "a calculated one from the Alexandria database"}, "ground_state": {"method": "r²SCAN", "program": "our DFT code", "energy_above_hull_meV_per_atom": 35, "magnetic_order": "none"}, "notes_on_the_results": {"notes": ["By Löwdin's projections, In1's p orbital along the axis of Vzz holds 0.61 electrons, and the two across it 0.72 each on average; In2's p orbital along the axis of Vzz holds 0.82 electrons, and the two across it 0.61 each on average; In3's p orbital along the axis of Vzz holds 0.66 electrons, and the two across it 0.77 each on average. These counts move charge from anions to cations, so they compare only between sites with like neighbours, and to about 0.03 electron. In our tests such counts followed large changes of a gradient, but not always those of about 10%.", "At Y and Pd, a coarser mesh of k-points may change the gradient by up to a quarter, or by 0.04 × 10²¹ V/m² where it is small.", "Where the asymmetry is near 1, Vzz's sign and axis say little."]}, "run_times": {"this_property": ["Our DFT code, r²SCAN single point with electric field gradients, 2 runs (12 atoms): 14 s (360 k-points) and 22 s (756 k-points) on 16 vCPUs (Intel Xeon).", "Our DFT code, r²SCAN single point (12 atoms, 360 k-points): 21 s on 16 vCPUs (Intel Xeon).", "Together these used 15 vCPU-minutes."]}}